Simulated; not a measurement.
{"formula": "MnRu3", "space_group": "Imm2", "property": "altermagnetism and spin splitting", "method": {"name": "r²SCAN", "program": "dft", "known_error": "Its classing of a given order agreed with a second analysis for all 137 antiferromagnets in our tests, so it is as sure as the calculated order and structure."}, "notes": ["The remaining notes are on the crystal's structure and ground state.", "r²SCAN can give a metal moments that are too large, or that the real one lacks, and can choose the wrong order."], "caution": "The crystal's structure or ground state is in some doubt; see the notes after the results.", "structure": {"cell": {"a": 2.707, "b": 8.554, "c": 4.631}, "sites": [["Mn", "2a", 0, 0, 0], ["Ru", "2b", 0, 0.5, -0.0028], ["Ru", "4d", 0, 0.2484, 0.6638]], "relaxed_in": "r²SCAN", "starting_structure": "a calculated one from the Alexandria database"}, "values": {"is_altermagnet": false, "largest_spin_moment_within_a_sphere_μB": 3.27}, "ground_state": {"method": "r²SCAN", "program": "dft", "energy_above_hull_meV_per_atom": 36, "magnetic_order": "antiferromagnetic"}, "notes_on_the_results": {"notes": ["In the calculated order, spins are opposed in all of the Mn–Mn pairs at 2.71 Å. The real crystal's pattern can be another.", "It isn't an altermagnet, since a translation takes one spin's atoms to the other's, which makes the two spins' bands the same at every k-point. None of the orders that were searched is one.", "The remaining notes are on the crystal's structure and ground state.", "In its magnetic order, a distortion shifts atoms by up to 0.02 Å, which is averaged out in the structure that is given."]}}